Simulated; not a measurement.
{"formula": "Pd4Ag", "space_group": "Immm", "property": "orbital make-up of the electronic states", "method": {"name": "r²SCAN, with Löwdin's projections of the states", "program": "our DFT code", "known_error": "In our tests on 61 crystals, our DFT code and VASP agreed within 0.05 eV on a centre and 1 point on a share nine times in ten, but another choice of orbitals often changes a share by 10 to 60% of itself, and typically moves a centre by 0.1 eV, or by 0.3 for an early metal's d and 0.7 for a metal's p."}, "notes": ["Our DFT code projects the states on free atoms' orbitals, made orthogonal by Löwdin's method, and our own script averages over energy, so counts and shares are approximate.", "A shell's centre is the mean energy of the middle 80% of its filled states, over all its element's atoms, and its marks are the means around their 10% and 90% points. Its count includes its share of the bonds, so a formally empty shell has one too.", "Energies are from the Fermi level, and states are counted down to −12 eV. A shell may have gaps between its marks, so its centre is a mean and needn't be a level. Weight in a distant band can pull a mark far out, and the centre too.", "Densities of states are of both spins, and are converged to about 5%, except beside narrow peaks and in dips. Those at the Fermi level are averaged over about 0.1 eV, so beside a steep edge they take in its tail.", "The rest of the states lies in shells that aren't named, such as most elements' outer s, or in no orbital, as between the atoms. Most metals' empty p shells aren't projected on, so their neighbours' counts and shares take in part of that weight."], "caution": "The crystal's structure or ground state is in some doubt; see the notes after the results.", "structure": {"cell": {"a": 2.789, "b": 3.939, "c": 13.995}, "sites": [["Pd", "4i", 0, 0, 0.2014], ["Pd", "4i", 0, 0, 0.3978], ["Ag", "2a", 0, 0, 0]], "relaxed_in": "r²SCAN", "starting_structure": "a calculated one from the Alexandria database"}, "values": {"filled_shells": {"Pd 4d": {"electrons_per_atom": 9.3, "centre_eV": -2.33, "lower_mark_eV": -4.5, "upper_mark_eV": -0.5}, "Ag 4d": {"electrons_per_atom": 9.8, "centre_eV": -4.21, "lower_mark_eV": -5.3, "upper_mark_eV": -1.9}}, "states_at_the_fermi_level_per_eV_per_atom": 1.18, "mean_states_per_eV_per_atom_in_ranges_from_the_fermi_level": {"−1.5 to 0 eV": 1.78, "−0.3 to 0 eV": 1.49, "0 to 0.3 eV": 0.85, "0 to 1.5 eV": 0.38}, "shares_at_the_fermi_level_percent": {"Pd 4d": 91, "Ag 4d": 2, "the rest": 7}, "states_at_the_fermi_level_per_eV_per_atom_of_its_element": {"Pd 4d": 1.33, "Ag 4d": 0.14}}, "ground_state": {"method": "r²SCAN", "program": "our DFT code", "energy_above_hull_meV_per_atom": 17, "magnetic_order": "ferromagnetic", "kind_of_order_is_decided_in_this_method": false}, "notes_on_the_results": {"notes": ["Within 1.5 eV of the Fermi level the density of states, per eV and atom and averaged over about 0.1 eV, is highest (2.05) at −0.35 eV. Within 1.5 eV of the Fermi level it is lowest (0.23) at +0.60 eV.", "The remaining notes are on the crystal's structure and ground state.", "The magnetic order is undecided, since the lowest states are too close to rank with confidence. DFT often gives a metal weak moments that the real one lacks, so this one's may not be real."]}, "run_times": {"this_property": ["Our DFT code, r²SCAN single point with density of states (5 atoms, 13×13×13 k-mesh, 24×24×24 k-mesh for the density of states, spin-polarised): 93 s on 16 vCPUs (AMD EPYC)."]}}